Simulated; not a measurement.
{"formula": "Rb3Tl2I5", "space_group": "C2/m", "property": "spin–orbit splittings at the band edges", "method": {"name": "r²SCAN with spin–orbit coupling", "program": "dft", "known_error": "In our tests on 11 semiconductors with no atom heavier than tellurium, r²SCAN's split-off energies were typically 5% under the measured ones (in Carrier and Wei, arXiv:cond-mat/0403409), while its gaps are usually too narrow, and its spin splittings have had only one test against measurement (Sakano et al., arXiv:1205.3005)."}, "notes": ["The bands, and so the gap, were made self-consistent with spin–orbit coupling, with no atom moved.", "The crystal has an inversion, which with time reversal keeps every level twofold, so no band's spins are split.", "Coordinates of k are in the reciprocal axes of the conventional cell.", "The remaining notes are on the crystal's structure and ground state.", "Without spin–orbit coupling, the gap in r²SCAN+rVV10 of a halide of Tl or Pb is typically about 10% too narrow.", "With spin–orbit coupling a gap in r²SCAN+rVV10 is usually too narrow, so it needn't be nearer the real one than the gap without."], "structure": {"cell": {"a": 16.777, "b": 5.072, "c": 12.377, "beta": 119.38}, "sites": [["Rb", "2a", 0, 0, 0], ["Rb", "4i", 0.2038, 0, 0.7958], ["Tl", "4i", 0.4021, 0, 0.5961], ["I", "2c", 0, 0, 0.5], ["I", "4i", 0.1962, 0, 0.3111], ["I", "4i", 0.402, 0, 0.1075]], "relaxed_in": "r²SCAN+rVV10", "starting_structure": "a calculated one from the Alexandria database"}, "values": {"r²SCAN_gap_without_the_coupling_eV": 3.46, "r²SCAN_gap_with_the_coupling_eV": 3.0, "valence_top_at": "zone-boundary point k = (1, 0, 0)", "conduction_bottom_at": "zone-boundary point k = (1, 0, −0.5)", "valence_spin_splitting_meV": 0, "valence_spin_splitting_coefficient_α_eV_Å": 0, "conduction_spin_splitting_meV": 0, "conduction_spin_splitting_coefficient_α_eV_Å": 0}, "ground_state": {"method": "r²SCAN+rVV10", "program": "dft", "energy_above_hull_meV_per_atom": 13, "magnetic_order": "none"}, "notes_on_the_results": {"notes": ["Without the coupling, neither edge is a threefold level that lies clear of the other bands, so no split-off energy is given."]}, "run_times": {"this_property": ["r²SCAN single point, 2 runs (10 atoms): 10 s (20 k-points) and 22 s (108 k-points) on 4 vCPUs (Intel Xeon).", "r²SCAN single point with band energies (10 atoms, 20 k-points, bands at 62 k-points): 12 s on 16 vCPUs (Intel Xeon).", "r²SCAN single point with band energies (10 atoms, 20 k-points, bands at 44 k-points): 44 s on 4 vCPUs (Intel Xeon).", "r²SCAN+SOC single point with band energies (10 atoms, 20 k-points, with a search for the band edges over many further k-points): 26 s on 16 vCPUs (Intel Xeon).", "Together these used 15 vCPU-minutes."]}}